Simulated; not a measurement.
{"formula": "Sc5Sn3Si", "space_group": "P6_3/mcm", "property": "surface energy and work function", "of": {"face": "(1 0 -1 0)", "termination": "Sn, with Sc at 0.45 Å beneath it as cut"}, "method": {"name": "r²SCAN on a slab", "program": "dft", "known_error": "In our r²SCAN tests on four faces of Fe and Ni, work functions were 0.25 to 1.0 eV too low, and Fe's mean surface energy matched measurement; other magnets' are untested."}, "notes": ["The slab was started in the crystal's magnetic order, and no other was tried at the face.", "The surface stress is rough: in our test on one face of a metal, it went from 0.8 to 1.9 N/m with the mesh and the thickness.", "The cut breaks 22.9 Sc–Sn (3.07 to 3.08 Å) and 15.3 Sc–Sc (3.64 Å) bonds per nm², besides 7.6 Sn–Sn (3.53 Å) contacts, for the two new faces together.", "The slab is bare and stoichiometric. A learned potential (PET-OMat) chose its cut and starting positions, from which r²SCAN relaxed it. A reconstruction may have been missed, and no other thickness was tried.", "The values leave out spin–orbit coupling."], "caution": "The crystal's structure or ground state is in some doubt; see the notes after the results.", "values": {"surface_energy_J_per_m2": 1.19, "work_function_eV": 4.56, "tensile_surface_stress_averaged_over_directions_N_per_m": 1.3, "outer_atoms_move_out_from_slab_middle_A": {"Sn": -0.01}}, "structure": {"cell": {"a": 8.688, "c": 6.027}, "sites": [["Sc", "4d", "1/3", "2/3", 0], ["Sc", "6g", 0.2516, 0, 0.25], ["Sn", "6g", 0.6063, 0, 0.25], ["Si", "2b", 0, 0, 0]], "relaxed_in": "r²SCAN", "starting_structure": "a guess, made by putting other elements into another crystal's structure, and relaxing or resizing it with learned potentials", "slab": {"atoms": 36, "thickness_A": 15.0, "surface_cell": {"a": 6.03, "b": 8.69, "gamma": 90.0}}}, "ground_state": {"method": "r²SCAN", "program": "dft", "energy_above_hull_meV_per_atom": 0, "magnetic_order": "antiferromagnetic"}, "notes_on_the_results": {"notes": ["The remaining notes are on the crystal's structure and ground state.", "DFT often gives a metal weak moments that the real one lacks, so this one's may not be real."]}, "run_times": {"this_property": ["The learned potential PET-OMat, first guess at the structure, which DFT may not use (36 atoms): 11 s on 4 vCPUs (AMD EPYC).", "The learned potential PET-OMat, screening and relaxations of candidate slabs, 6 runs: from 8 s (at most 96 atoms) to 2.4 min (at most 96 atoms, 5 faces) on 16 vCPUs, summing to 8.0 min.", "r²SCAN relaxation in a fixed cell, 3 runs (spin-polarised, cell with vacuum): from 3.2 min (36 atoms, 30 k-points, 4 steps) to 10 min (72 atoms, 15 k-points, 5 steps) on 16 vCPUs, summing to 20 min.", "r²SCAN relaxation in a fixed cell, 2 runs (108 atoms, 12 k-points, spin-polarised, cell with vacuum): 13 min (7 steps) and 30 min (6 steps) on 32 vCPUs (Intel Xeon).", "r²SCAN single point, 6 runs (spin-polarised): from 86 s (36 atoms, 315 k-points) to 15 min (72 atoms, 28 k-points, cell with vacuum) on 16 vCPUs, summing to 36 min.", "r²SCAN single point, 2 runs (108 atoms, 24 k-points, spin-polarised, cell with vacuum): 19 min each on 32 vCPUs (Intel Xeon).", "Together these used 60 vCPU-hours.", "These runs were for 5 cuts of its faces together."]}}